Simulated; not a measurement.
{"material": "amorphous Si₀.₇Al₀.₃O₁.₈₅ on GaN", "family": "amorphous insulators on GaN and silicon carbide", "design": {"channel": "GaN", "host": "Si", "guest": "Al", "share": 0.3, "nitrogen": 0}, "what": "one periodic stack of amorphous Si₀.₇Al₀.₃O₁.₈₅ and GaN(0001), with two interfaces", "formula": "Al12Ga120H18N120O83Si28", "method": "Quenched from the melt with the learned potential PET-MAD, and partly relaxed in r²SCAN with the channel's inner planes held. The barriers use this stack's line-up, HSE06 edges for the channel, and dielectric-dependent PBE0 edges for the vibrating glass. The channel is two mirrored halves, whose backs are capped with hydrogen and face each other across a gap.", "check_against_measurements": {"summary": "Barriers for holes were compared with 18 photoemission values from three groups, mostly of simple oxides on GaN. A change of insulator within one group's values was 0.63 eV off, against 1.03 eV for predicting no change, but among the metal oxides alone it was hardly better than predicting no change. Barriers for electrons failed the same check (1.6 eV off, no better than no change), and oxynitrides, the interface's own dipole and the other properties are unchecked.", "properties": {"barrier for holes": {"bar": "missed, with an error in a change of 0.63 eV, where 0.5 was allowed and predicting no change gives 1.03", "least_change_taken_as_resolved": "0.65 eV"}}, "failed": {"barrier for electrons": "an error in a change of 1.63 eV, against a bar of 0.50 and 1.60 for predicting no change"}}, "caveats": ["The hybrid's gaps of these glasses can miss those of real films by about 2 eV either way. Silica's is 9.9 eV against a measured 8.9 (Afanas'ev and Stesmans, 2000), and MgO's barriers on GaN are 2.3 eV for holes and 0.1 for electrons, against a measured 1.2 and 2.8 (Supardan and colleagues, 2019)."], "caution": "Some of these results are doubtful; see the notes after them.", "against_photoemission": "This very pair wasn't compared. In the check's SiO₂ on GaN, the barrier for holes is within 0.1 eV of the median of 2 series of measurements (whose values span 1.2 eV). This design may miss by another amount.", "quench_ps": 13.8, "barriers_ev": {"electrons": 3.144, "holes": 2.635}, "r2scan_gap_at_one_k_point_ev": 2.165, "largest_force_left_ev_angstrom": 0.031, "structure_from_learned_potential": {"lattice_angstrom": [[9.567, 5.524, 0.0], [-9.567, 5.524, 0.0], [0.0, 0.0, 45.209]], "sites_fractional": [["Ga", 0.0093, 0.5247, 0.6222], ["Ga", 0.1707, 0.8348, 0.6219], ["Ga", 0.0044, 0.0048, 0.623], ["Ga", 0.1728, 0.3416, 0.6161], ["Ga", 0.3422, 0.6786, 0.6222], ["Ga", 0.3383, 0.1739, 0.6191], ["Ga", 0.5111, 0.508, 0.6205], ["Ga", 0.6777, 0.8441, 0.6207], ["Ga", 0.5107, 0.01, 0.6168], ["Ga", 0.6708, 0.3397, 0.6225], ["Ga", 0.8421, 0.685, 0.6199], ["Ga", 0.8385, 0.1802, 0.6209], ["N", 0.1795, 0.6752, 0.6054], ["N", 0.3372, 0.0043, 0.6058], ["N", 0.1714, 0.1748, 0.6063], ["N", 0.3417, 0.509, 0.6084], ["N", 0.5061, 0.8393, 0.606], ["N", 0.5067, 0.3398, 0.6062], ["N", 0.6705, 0.6759, 0.6052], ["N", 0.8441, 0.0142, 0.6071], ["N", 0.6736, 0.1791, 0.6045], ["N", 0.8352, 0.5095, 0.6086], ["N", 0.0132, 0.8466, 0.6058], ["N", 0.0104, 0.3515, 0.6078], ["Ga", 0.1686, 0.6681, 0.5631], ["Ga", 0.3327, 0.9994, 0.5632], ["Ga", 0.1666, 0.1661, 0.5629], ["Ga", 0.3357, 0.5027, 0.5634], ["Ga", 0.5004, 0.8333, 0.5632], ["Ga", 0.5014, 0.3339, 0.5633], ["Ga", 0.6673, 0.6683, 0.5629], ["Ga", 0.8351, 0.0018, 0.5639], ["Ga", 0.6675, 0.1687, 0.5624], ["Ga", 0.833, 0.5007, 0.5641], ["Ga", 0.0027, 0.8357, 0.5633], ["Ga", 0.0003, 0.3358, 0.5634], ["N", 0.0, 0.5, 0.549], ["N", 0.1667, 0.8333, 0.549], ["N", 0.0, 0.0, 0.549], ["N", 0.1667, 0.3333, 0.549], ["N", 0.3333, 0.6667, 0.549], ["N", 0.3333, 0.1667, 0.549], ["N", 0.5, 0.5, 0.549], ["N", 0.6667, 0.8333, 0.549], ["N", 0.5, 0.0, 0.549], ["N", 0.6667, 0.3333, 0.549], ["N", 0.8333, 0.6667, 0.549], ["N", 0.8333, 0.1667, 0.549], ["Ga", 0.0, 0.5, 0.5057], ["Ga", 0.1667, 0.8333, 0.5057], ["Ga", 0.0, 0.0, 0.5057], ["Ga", 0.1667, 0.3333, 0.5057], ["Ga", 0.3333, 0.6667, 0.5057], ["Ga", 0.3333, 0.1667, 0.5057], ["Ga", 0.5, 0.5, 0.5057], ["Ga", 0.6667, 0.8333, 0.5057], ["Ga", 0.5, 0.0, 0.5057], ["Ga", 0.6667, 0.3333, 0.5057], ["Ga", 0.8333, 0.6667, 0.5057], ["Ga", 0.8333, 0.1667, 0.5057], ["N", 0.1667, 0.6667, 0.4916], ["N", 0.3333, 1.0, 0.4916], ["N", 0.1667, 0.1667, 0.4916], ["N", 0.3333, 0.5, 0.4916], ["N", 0.5, 0.8333, 0.4916], ["N", 0.5, 0.3333, 0.4916], ["N", 0.6667, 0.6667, 0.4916], ["N", 0.8333, 1.0, 0.4916], ["N", 0.6667, 0.1667, 0.4916], ["N", 0.8333, 0.5, 0.4916], ["N", 0.0, 0.8333, 0.4916], ["N", 1.0, 0.3333, 0.4916], ["Ga", 0.1667, 0.6667, 0.4483], ["Ga", 0.3333, 1.0, 0.4483], ["Ga", 0.1667, 0.1667, 0.4483], ["Ga", 0.3333, 0.5, 0.4483], ["Ga", 0.5, 0.8333, 0.4483], ["Ga", 0.5, 0.3333, 0.4483], ["Ga", 0.6667, 0.6667, 0.4483], ["Ga", 0.8333, 1.0, 0.4483], ["Ga", 0.6667, 0.1667, 0.4483], ["Ga", 0.8333, 0.5, 0.4483], ["Ga", 0.0, 0.8333, 0.4483], ["Ga", 1.0, 0.3333, 0.4483], ["N", 0.0, 0.5, 0.4341], ["N", 0.1667, 0.8333, 0.4341], ["N", 0.0, 0.0, 0.4341], ["N", 0.1667, 0.3333, 0.4341], ["N", 0.3333, 0.6667, 0.4341], ["N", 0.3333, 0.1667, 0.4341], ["N", 0.5, 0.5, 0.4341], ["N", 0.6667, 0.8333, 0.4341], ["N", 0.5, 0.0, 0.4341], ["N", 0.6667, 0.3333, 0.4341], ["N", 0.8333, 0.6667, 0.4341], ["N", 0.8333, 0.1667, 0.4341], ["Ga", 0.0, 0.5, 0.3908], ["Ga", 0.1667, 0.8333, 0.3908], ["Ga", 0.0, 0.0, 0.3908], ["Ga", 0.1667, 0.3333, 0.3908], ["Ga", 0.3333, 0.6667, 0.3908], ["Ga", 0.3333, 0.1667, 0.3908], ["Ga", 0.5, 0.5, 0.3908], ["Ga", 0.6667, 0.8333, 0.3908], ["Ga", 0.5, 0.0, 0.3908], ["Ga", 0.6667, 0.3333, 0.3908], ["Ga", 0.8333, 0.6667, 0.3908], ["Ga", 0.8333, 0.1667, 0.3908], ["N", 0.1667, 0.6667, 0.3767], ["N", 0.3333, 1.0, 0.3767], ["N", 0.1667, 0.1667, 0.3767], ["N", 0.3333, 0.5, 0.3767], ["N", 0.5, 0.8333, 0.3767], ["N", 0.5, 0.3333, 0.3767], ["N", 0.6667, 0.6667, 0.3767], ["N", 0.8333, 1.0, 0.3767], ["N", 0.6667, 0.1667, 0.3767], ["N", 0.8333, 0.5, 0.3767], ["N", 0.0, 0.8333, 0.3767], ["N", 1.0, 0.3333, 0.3767], ["H", 0.3333, 1.0, 0.3541], ["H", 0.1667, 0.1667, 0.3541], ["H", 0.3333, 0.5, 0.3541], ["H", 0.5, 0.8333, 0.3541], ["H", 0.6667, 0.6667, 0.3541], ["H", 0.6667, 0.1667, 0.3541], ["H", 0.8333, 0.5, 0.3541], ["H", 0.0, 0.8333, 0.3541], ["H", 1.0, 0.3333, 0.3541], ["Ga", 0.987, 0.4967, 0.9981], ["Ga", 0.1609, 0.8282, 0.002], ["Ga", 0.9956, 0.9931, 0.9983], ["Ga", 0.1596, 0.3321, 0.9995], ["Ga", 0.3328, 0.6644, 0.0043], ["Ga", 0.3247, 0.1543, 0.0021], ["Ga", 0.4919, 0.4859, 0.9991], ["Ga", 0.6678, 0.8218, 0.0002], ["Ga", 0.4995, 0.0009, 0.9999], ["Ga", 0.6553, 0.3281, 0.9976], ["Ga", 0.8308, 0.6668, 0.0006], ["Ga", 0.8272, 0.1602, 0.0001], ["N", 0.1609, 0.6573, 0.0132], ["N", 0.331, 0.9916, 0.0159], ["N", 0.1621, 0.1666, 0.0133], ["N", 0.3311, 0.4966, 0.0134], ["N", 0.5009, 0.8314, 0.0128], ["N", 0.4914, 0.3242, 0.015], ["N", 0.6569, 0.6497, 0.0153], ["N", 0.8297, 0.9955, 0.0139], ["N", 0.6639, 0.1666, 0.0137], ["N", 0.8226, 0.4919, 0.0138], ["N", 0.9975, 0.8313, 0.0163], ["N", 0.9927, 0.331, 0.0135], ["Ga", 0.1644, 0.6651, 0.0576], ["Ga", 0.3335, 0.9993, 0.0582], ["Ga", 0.1656, 0.1662, 0.0569], ["Ga", 0.3336, 0.4983, 0.0576], ["Ga", 0.5017, 0.8346, 0.0574], ["Ga", 0.5001, 0.3328, 0.0575], ["Ga", 0.6657, 0.6637, 0.0577], ["Ga", 0.8339, 0.9998, 0.057], ["Ga", 0.6669, 0.168, 0.057], ["Ga", 0.8314, 0.4985, 0.0567], ["Ga", 0.9994, 0.8336, 0.0581], ["Ga", 0.9988, 0.3333, 0.0568], ["N", 0.0, 0.5, 0.0716], ["N", 0.1667, 0.8333, 0.0716], ["N", 0.0, 0.0, 0.0716], ["N", 0.1667, 0.3333, 0.0716], ["N", 0.3333, 0.6667, 0.0716], ["N", 0.3333, 0.1667, 0.0716], ["N", 0.5, 0.5, 0.0716], ["N", 0.6667, 0.8333, 0.0716], ["N", 0.5, 0.0, 0.0716], ["N", 0.6667, 0.3333, 0.0716], ["N", 0.8333, 0.6667, 0.0716], ["N", 0.8333, 0.1667, 0.0716], ["Ga", 0.0, 0.5, 0.1149], ["Ga", 0.1667, 0.8333, 0.1149], ["Ga", 0.0, 0.0, 0.1149], ["Ga", 0.1667, 0.3333, 0.1149], ["Ga", 0.3333, 0.6667, 0.1149], ["Ga", 0.3333, 0.1667, 0.1149], ["Ga", 0.5, 0.5, 0.1149], ["Ga", 0.6667, 0.8333, 0.1149], ["Ga", 0.5, 0.0, 0.1149], ["Ga", 0.6667, 0.3333, 0.1149], ["Ga", 0.8333, 0.6667, 0.1149], ["Ga", 0.8333, 0.1667, 0.1149], ["N", 0.1667, 0.6667, 0.1291], ["N", 0.3333, 1.0, 0.1291], ["N", 0.1667, 0.1667, 0.1291], ["N", 0.3333, 0.5, 0.1291], ["N", 0.5, 0.8333, 0.1291], ["N", 0.5, 0.3333, 0.1291], ["N", 0.6667, 0.6667, 0.1291], ["N", 0.8333, 1.0, 0.1291], ["N", 0.6667, 0.1667, 0.1291], ["N", 0.8333, 0.5, 0.1291], ["N", 0.0, 0.8333, 0.1291], ["N", 1.0, 0.3333, 0.1291], ["Ga", 0.1667, 0.6667, 0.1723], ["Ga", 0.3333, 1.0, 0.1723], ["Ga", 0.1667, 0.1667, 0.1723], ["Ga", 0.3333, 0.5, 0.1723], ["Ga", 0.5, 0.8333, 0.1723], ["Ga", 0.5, 0.3333, 0.1723], ["Ga", 0.6667, 0.6667, 0.1723], ["Ga", 0.8333, 1.0, 0.1723], ["Ga", 0.6667, 0.1667, 0.1723], ["Ga", 0.8333, 0.5, 0.1723], ["Ga", 0.0, 0.8333, 0.1723], ["Ga", 1.0, 0.3333, 0.1723], ["N", 0.0, 0.5, 0.1865], ["N", 0.1667, 0.8333, 0.1865], ["N", 0.0, 0.0, 0.1865], ["N", 0.1667, 0.3333, 0.1865], ["N", 0.3333, 0.6667, 0.1865], ["N", 0.3333, 0.1667, 0.1865], ["N", 0.5, 0.5, 0.1865], ["N", 0.6667, 0.8333, 0.1865], ["N", 0.5, 0.0, 0.1865], ["N", 0.6667, 0.3333, 0.1865], ["N", 0.8333, 0.6667, 0.1865], ["N", 0.8333, 0.1667, 0.1865], ["Ga", 0.0, 0.5, 0.2298], ["Ga", 0.1667, 0.8333, 0.2298], ["Ga", 0.0, 0.0, 0.2298], ["Ga", 0.1667, 0.3333, 0.2298], ["Ga", 0.3333, 0.6667, 0.2298], ["Ga", 0.3333, 0.1667, 0.2298], ["Ga", 0.5, 0.5, 0.2298], ["Ga", 0.6667, 0.8333, 0.2298], ["Ga", 0.5, 0.0, 0.2298], ["Ga", 0.6667, 0.3333, 0.2298], ["Ga", 0.8333, 0.6667, 0.2298], ["Ga", 0.8333, 0.1667, 0.2298], ["N", 0.1667, 0.6667, 0.2439], ["N", 0.3333, 1.0, 0.2439], ["N", 0.1667, 0.1667, 0.2439], ["N", 0.3333, 0.5, 0.2439], ["N", 0.5, 0.8333, 0.2439], ["N", 0.5, 0.3333, 0.2439], ["N", 0.6667, 0.6667, 0.2439], ["N", 0.8333, 1.0, 0.2439], ["N", 0.6667, 0.1667, 0.2439], ["N", 0.8333, 0.5, 0.2439], ["N", 0.0, 0.8333, 0.2439], ["N", 1.0, 0.3333, 0.2439], ["H", 0.3333, 1.0, 0.2665], ["H", 0.1667, 0.1667, 0.2665], ["H", 0.3333, 0.5, 0.2665], ["H", 0.5, 0.8333, 0.2665], ["H", 0.6667, 0.6667, 0.2665], ["H", 0.6667, 0.1667, 0.2665], ["H", 0.8333, 0.5, 0.2665], ["H", 0.0, 0.8333, 0.2665], ["H", 1.0, 0.3333, 0.2665], ["O", 0.4496, 0.1318, 0.8015], ["O", 0.4148, 0.397, 0.9589], ["O", 0.3095, 0.5828, 0.7179], ["O", 0.2587, 0.7931, 0.7095], ["Si", 0.7439, 0.4452, 0.8728], ["O", 0.1988, 0.7629, 0.8708], ["Si", 0.9532, 0.4559, 0.7244], ["Si", 0.8515, 0.7663, 0.6871], ["O", 0.4333, 0.7499, 0.8715], ["O", 0.6774, 0.6901, 0.9097], ["O", 0.7105, 0.1647, 0.9046], ["O", 0.5245, 0.0659, 0.6567], ["O", 0.9582, 0.7362, 0.9134], ["O", 0.3785, 0.9066, 0.767], ["Si", 0.9893, 0.067, 0.8653], ["O", 0.1218, 0.1296, 0.8886], ["Si", 0.0896, 0.1499, 0.69], ["Si", 0.1682, 0.4785, 0.8206], ["O", 0.8133, 0.3088, 0.7117], ["O", 0.615, 0.1946, 0.7568], ["O", 0.3976, 0.2284, 0.9105], ["O", 0.0311, 0.5816, 0.7024], ["O", 0.814, 0.7535, 0.808], ["Al", 0.9783, 0.3331, 0.945], ["Si", 0.4547, 0.2801, 0.9446], ["O", 0.3413, 0.285, 0.8304], ["O", 0.1847, 0.3165, 0.6841], ["Si", 0.6193, 0.7522, 0.935], ["Al", 0.5013, 0.478, 0.7478], ["Si", 0.8569, 0.1842, 0.7215], ["O", 0.5882, 0.6367, 0.7677], ["O", 0.0123, 0.8103, 0.6979], ["O", 0.0356, 0.3674, 0.7303], ["Si", 0.2407, 0.1844, 0.7477], ["O", 0.2688, 0.0306, 0.864], ["O", 0.9515, 0.4724, 0.9563], ["Si", 0.6712, 0.904, 0.692], ["O", 0.2183, 0.6044, 0.9089], ["O", 0.709, 0.0667, 0.7025], ["Al", 0.3514, 0.9549, 0.7329], ["Si", 0.4415, 0.9796, 0.7986], ["O", 0.8287, 0.1746, 0.9585], ["O", 0.816, 0.1366, 0.7558], ["O", 0.5859, 0.7473, 0.823], ["O", 0.1514, 0.386, 0.9602], ["O", 0.075, 0.5152, 0.7991], ["O", 0.5142, 0.0213, 0.9591], ["O", 0.2662, 0.394, 0.9057], ["Al", 0.338, 0.9645, 0.9416], ["O", 0.1711, 0.3505, 0.8042], ["O", 0.4541, 0.6467, 0.9461], ["O", 0.4353, 0.0675, 0.7042], ["O", 0.9517, 0.1303, 0.707], ["Si", 0.2165, 0.88, 0.8477], ["O", 0.3829, 0.8853, 0.9136], ["Al", 0.0488, 0.8578, 0.943], ["O", 0.0638, 0.1062, 0.8327], ["Si", 0.715, 0.1601, 0.7781], ["Si", 0.1029, 0.7389, 0.6852], ["O", 0.0216, 0.9825, 0.96], ["O", 0.6492, 0.3456, 0.6676], ["O", 0.7677, 0.4693, 0.9076], ["Si", 0.3124, 0.753, 0.8925], ["O", 0.3482, 0.1678, 0.6596], ["O", 0.5115, 0.3638, 0.7723], ["O", 0.8288, 0.2505, 0.656], ["Si", 0.2489, 0.0992, 0.8948], ["O", 0.0624, 0.8146, 0.8314], ["O", 0.6098, 0.0266, 0.7986], ["O", 0.3383, 0.8929, 0.8251], ["O", 0.5931, 0.5158, 0.8167], ["O", 0.2997, 0.3546, 0.7427], ["O", 0.9812, 0.3395, 0.906], ["O", 0.3501, 0.1219, 0.7491], ["O", 0.1884, 0.8379, 0.9621], ["O", 0.7101, 0.7764, 0.9651], ["O", 0.1125, 0.4349, 0.8536], ["O", 0.8151, 0.3516, 0.863], ["Si", 0.486, 0.4201, 0.842], ["O", 0.5415, 0.5151, 0.6598], ["Al", 0.6857, 0.2019, 0.6787], ["O", 0.2357, 0.8943, 0.6633], ["O", 0.3242, 0.6844, 0.663], ["Al", 0.8329, 0.7469, 0.8905], ["Al", 0.6636, 0.0586, 0.9355], ["O", 0.356, 0.1328, 0.9625], ["Si", 0.6175, 0.4674, 0.6834], ["O", 0.5828, 0.3779, 0.8621], ["Al", 0.3224, 0.4741, 0.9385], ["Si", 0.6438, 0.6669, 0.8016], ["Si", 0.3775, 0.0486, 0.6711], ["Al", 0.8852, 0.5715, 0.9347], ["O", 0.0406, 0.6665, 0.6522], ["O", 0.8434, 0.7889, 0.6521], ["O", 0.8733, 0.5569, 0.8096], ["Si", 0.1909, 0.2207, 0.813], ["O", 0.825, 0.6214, 0.8602], ["O", 0.5159, 0.8216, 0.7067], ["O", 0.5355, 0.4264, 0.7142], ["O", 0.8973, 0.9019, 0.871], ["O", 0.4454, 0.5265, 0.8582], ["O", 0.1568, 0.1064, 0.7182], ["Si", 0.4909, 0.2148, 0.7706], ["Al", 0.2064, 0.4076, 0.7172], ["Si", 0.3557, 0.7157, 0.6976], ["O", 0.8121, 0.2997, 0.7973], ["O", 0.321, 0.6153, 0.821], ["Si", 0.4494, 0.6652, 0.8442], ["O", 0.047, 0.0534, 0.6619], ["O", 0.1779, 0.1462, 0.7808], ["Si", 0.917, 0.4643, 0.7903], ["O", 0.2026, 0.9788, 0.9197], ["O", 0.9109, 0.4967, 0.7553], ["O", 0.8943, 0.1437, 0.8677], ["O", 0.7734, 0.8441, 0.7034], ["O", 0.6135, 0.3373, 0.9572], ["Al", 0.1583, 0.4446, 0.8901], ["O", 0.77, 0.5988, 0.6927], ["Si", 0.9, 0.6957, 0.8266], ["O", 0.9067, 0.682, 0.9646], ["O", 0.6617, 0.902, 0.6572], ["O", 0.6482, 0.9037, 0.9261], ["Si", 0.8428, 0.243, 0.8835]]}, "structure_after_r2scan": {"lattice_angstrom": [[9.567, 5.524, 0.0], [-9.567, 5.524, 0.0], [0.0, 0.0, 45.209]], "sites_fractional": [["Ga", 0.0067, 0.5194, 0.6225], ["Ga", 0.1699, 0.8326, 0.6219], ["Ga", 0.0033, 0.002, 0.6231], ["Ga", 0.1712, 0.3388, 0.6164], ["Ga", 0.3391, 0.6742, 0.6223], ["Ga", 0.3367, 0.17, 0.6197], ["Ga", 0.5096, 0.5043, 0.6206], ["Ga", 0.674, 0.839, 0.6207], ["Ga", 0.5082, 0.0062, 0.6169], ["Ga", 0.6676, 0.3354, 0.6224], ["Ga", 0.8392, 0.6794, 0.6201], ["Ga", 0.8367, 0.1756, 0.6208], ["N", 0.1764, 0.6724, 0.6056], ["N", 0.3359, 0.0018, 0.6056], ["N", 0.1698, 0.1717, 0.6067], ["N", 0.3404, 0.5059, 0.6083], ["N", 0.5033, 0.8359, 0.6061], ["N", 0.5041, 0.3357, 0.6063], ["N", 0.6687, 0.6723, 0.6052], ["N", 0.8415, 0.0091, 0.6073], ["N", 0.6717, 0.1756, 0.6047], ["N", 0.8329, 0.5051, 0.6084], ["N", 0.0107, 0.8424, 0.6063], ["N", 0.008, 0.3477, 0.6079], ["Ga", 0.1684, 0.668, 0.5633], ["Ga", 0.3327, 0.9993, 0.5632], ["Ga", 0.1666, 0.1658, 0.5631], ["Ga", 0.3356, 0.5024, 0.5635], ["Ga", 0.5, 0.833, 0.5632], ["Ga", 0.5011, 0.3334, 0.5634], ["Ga", 0.6669, 0.6678, 0.5629], ["Ga", 0.8347, 0.0011, 0.564], ["Ga", 0.6673, 0.1685, 0.5625], ["Ga", 0.8326, 0.5003, 0.5641], ["Ga", 0.0023, 0.8352, 0.5636], ["Ga", 0.0001, 0.3357, 0.5635], ["N", 0.0, 0.5, 0.549], ["N", 0.1667, 0.8333, 0.549], ["N", 0.0, 0.0, 0.549], ["N", 0.1667, 0.3333, 0.549], ["N", 0.3333, 0.6667, 0.549], ["N", 0.3333, 0.1667, 0.549], ["N", 0.5, 0.5, 0.549], ["N", 0.6667, 0.8333, 0.549], ["N", 0.5, 0.0, 0.549], ["N", 0.6667, 0.3333, 0.549], ["N", 0.8333, 0.6667, 0.549], ["N", 0.8333, 0.1667, 0.549], ["Ga", 0.0, 0.5, 0.5057], ["Ga", 0.1667, 0.8333, 0.5057], ["Ga", 0.0, 0.0, 0.5057], ["Ga", 0.1667, 0.3333, 0.5057], ["Ga", 0.3333, 0.6667, 0.5057], ["Ga", 0.3333, 0.1667, 0.5057], ["Ga", 0.5, 0.5, 0.5057], ["Ga", 0.6667, 0.8333, 0.5057], ["Ga", 0.5, 0.0, 0.5057], ["Ga", 0.6667, 0.3333, 0.5057], ["Ga", 0.8333, 0.6667, 0.5057], ["Ga", 0.8333, 0.1667, 0.5057], ["N", 0.1667, 0.6667, 0.4916], ["N", 0.3333, 1.0, 0.4916], ["N", 0.1667, 0.1667, 0.4916], ["N", 0.3333, 0.5, 0.4916], ["N", 0.5, 0.8333, 0.4916], ["N", 0.5, 0.3333, 0.4916], ["N", 0.6667, 0.6667, 0.4916], ["N", 0.8333, 1.0, 0.4916], ["N", 0.6667, 0.1667, 0.4916], ["N", 0.8333, 0.5, 0.4916], ["N", 0.0, 0.8333, 0.4916], ["N", 1.0, 0.3333, 0.4916], ["Ga", 0.1667, 0.6667, 0.4483], ["Ga", 0.3333, 1.0, 0.4483], ["Ga", 0.1667, 0.1667, 0.4483], ["Ga", 0.3333, 0.5, 0.4483], ["Ga", 0.5, 0.8333, 0.4483], ["Ga", 0.5, 0.3333, 0.4483], ["Ga", 0.6667, 0.6667, 0.4483], ["Ga", 0.8333, 1.0, 0.4483], ["Ga", 0.6667, 0.1667, 0.4483], ["Ga", 0.8333, 0.5, 0.4483], ["Ga", 0.0, 0.8333, 0.4483], ["Ga", 1.0, 0.3333, 0.4483], ["N", 0.0, 0.5, 0.4341], ["N", 0.1667, 0.8333, 0.4341], ["N", 0.0, 0.0, 0.4341], ["N", 0.1667, 0.3333, 0.4341], ["N", 0.3333, 0.6667, 0.4341], ["N", 0.3333, 0.1667, 0.4341], ["N", 0.5, 0.5, 0.4341], ["N", 0.6667, 0.8333, 0.4341], ["N", 0.5, 0.0, 0.4341], ["N", 0.6667, 0.3333, 0.4341], ["N", 0.8333, 0.6667, 0.4341], ["N", 0.8333, 0.1667, 0.4341], ["Ga", 0.0, 0.5, 0.3908], ["Ga", 0.1667, 0.8333, 0.3908], ["Ga", 0.0, 0.0, 0.3908], ["Ga", 0.1667, 0.3333, 0.3908], ["Ga", 0.3333, 0.6667, 0.3908], ["Ga", 0.3333, 0.1667, 0.3908], ["Ga", 0.5, 0.5, 0.3908], ["Ga", 0.6667, 0.8333, 0.3908], ["Ga", 0.5, 0.0, 0.3908], ["Ga", 0.6667, 0.3333, 0.3908], ["Ga", 0.8333, 0.6667, 0.3908], ["Ga", 0.8333, 0.1667, 0.3908], ["N", 0.1667, 0.6667, 0.3767], ["N", 0.3333, 1.0, 0.3767], ["N", 0.1667, 0.1667, 0.3767], ["N", 0.3333, 0.5, 0.3767], ["N", 0.5, 0.8333, 0.3767], ["N", 0.5, 0.3333, 0.3767], ["N", 0.6667, 0.6667, 0.3767], ["N", 0.8333, 1.0, 0.3767], ["N", 0.6667, 0.1667, 0.3767], ["N", 0.8333, 0.5, 0.3767], ["N", 0.0, 0.8333, 0.3767], ["N", 1.0, 0.3333, 0.3767], ["H", 0.3333, 1.0, 0.3541], ["H", 0.1667, 0.1667, 0.3541], ["H", 0.3333, 0.5, 0.3541], ["H", 0.5, 0.8333, 0.3541], ["H", 0.6667, 0.6667, 0.3541], ["H", 0.6667, 0.1667, 0.3541], ["H", 0.8333, 0.5, 0.3541], ["H", 0.0, 0.8333, 0.3541], ["H", 1.0, 0.3333, 0.3541], ["Ga", 0.9878, 0.4966, 0.9983], ["Ga", 0.1618, 0.8281, 0.0021], ["Ga", 0.9954, 0.9927, 0.998], ["Ga", 0.1599, 0.332, 0.9995], ["Ga", 0.3336, 0.6642, 0.0035], ["Ga", 0.3251, 0.1543, 0.002], ["Ga", 0.4914, 0.4855, 0.9989], ["Ga", 0.6679, 0.8226, 0.0004], ["Ga", 0.4993, 0.0007, 0.9998], ["Ga", 0.655, 0.3281, 0.9975], ["Ga", 0.8316, 0.6663, 0.0008], ["Ga", 0.8271, 0.1601, 0.0002], ["N", 0.1617, 0.6571, 0.0133], ["N", 0.3314, 0.9918, 0.0159], ["N", 0.1622, 0.1662, 0.0131], ["N", 0.3311, 0.4964, 0.0134], ["N", 0.5009, 0.8314, 0.0129], ["N", 0.4916, 0.3243, 0.0149], ["N", 0.6574, 0.6502, 0.0149], ["N", 0.8305, 0.996, 0.0139], ["N", 0.6639, 0.1667, 0.0136], ["N", 0.823, 0.4916, 0.0137], ["N", 0.9982, 0.8311, 0.0162], ["N", 0.9929, 0.3309, 0.0135], ["Ga", 0.1647, 0.665, 0.0575], ["Ga", 0.3335, 0.9993, 0.0581], ["Ga", 0.1654, 0.1661, 0.0568], ["Ga", 0.3337, 0.4985, 0.0575], ["Ga", 0.5014, 0.8345, 0.0574], ["Ga", 0.5, 0.3328, 0.0575], ["Ga", 0.6657, 0.6637, 0.0575], ["Ga", 0.8341, 0.0, 0.057], ["Ga", 0.6667, 0.168, 0.0569], ["Ga", 0.8313, 0.4984, 0.0567], ["Ga", 0.9995, 0.8337, 0.058], ["Ga", 0.9987, 0.3332, 0.0569], ["N", 0.0, 0.5, 0.0716], ["N", 0.1667, 0.8333, 0.0716], ["N", 0.0, 0.0, 0.0716], ["N", 0.1667, 0.3333, 0.0716], ["N", 0.3333, 0.6667, 0.0716], ["N", 0.3333, 0.1667, 0.0716], ["N", 0.5, 0.5, 0.0716], ["N", 0.6667, 0.8333, 0.0716], ["N", 0.5, 0.0, 0.0716], ["N", 0.6667, 0.3333, 0.0716], ["N", 0.8333, 0.6667, 0.0716], ["N", 0.8333, 0.1667, 0.0716], ["Ga", 0.0, 0.5, 0.1149], ["Ga", 0.1667, 0.8333, 0.1149], ["Ga", 0.0, 0.0, 0.1149], ["Ga", 0.1667, 0.3333, 0.1149], ["Ga", 0.3333, 0.6667, 0.1149], ["Ga", 0.3333, 0.1667, 0.1149], ["Ga", 0.5, 0.5, 0.1149], ["Ga", 0.6667, 0.8333, 0.1149], ["Ga", 0.5, 0.0, 0.1149], ["Ga", 0.6667, 0.3333, 0.1149], ["Ga", 0.8333, 0.6667, 0.1149], ["Ga", 0.8333, 0.1667, 0.1149], ["N", 0.1667, 0.6667, 0.1291], ["N", 0.3333, 1.0, 0.1291], ["N", 0.1667, 0.1667, 0.1291], ["N", 0.3333, 0.5, 0.1291], ["N", 0.5, 0.8333, 0.1291], ["N", 0.5, 0.3333, 0.1291], ["N", 0.6667, 0.6667, 0.1291], ["N", 0.8333, 1.0, 0.1291], ["N", 0.6667, 0.1667, 0.1291], ["N", 0.8333, 0.5, 0.1291], ["N", 0.0, 0.8333, 0.1291], ["N", 1.0, 0.3333, 0.1291], ["Ga", 0.1667, 0.6667, 0.1723], ["Ga", 0.3333, 1.0, 0.1723], ["Ga", 0.1667, 0.1667, 0.1723], ["Ga", 0.3333, 0.5, 0.1723], ["Ga", 0.5, 0.8333, 0.1723], ["Ga", 0.5, 0.3333, 0.1723], ["Ga", 0.6667, 0.6667, 0.1723], ["Ga", 0.8333, 1.0, 0.1723], ["Ga", 0.6667, 0.1667, 0.1723], ["Ga", 0.8333, 0.5, 0.1723], ["Ga", 0.0, 0.8333, 0.1723], ["Ga", 1.0, 0.3333, 0.1723], ["N", 0.0, 0.5, 0.1865], ["N", 0.1667, 0.8333, 0.1865], ["N", 0.0, 0.0, 0.1865], ["N", 0.1667, 0.3333, 0.1865], ["N", 0.3333, 0.6667, 0.1865], ["N", 0.3333, 0.1667, 0.1865], ["N", 0.5, 0.5, 0.1865], ["N", 0.6667, 0.8333, 0.1865], ["N", 0.5, 0.0, 0.1865], ["N", 0.6667, 0.3333, 0.1865], ["N", 0.8333, 0.6667, 0.1865], ["N", 0.8333, 0.1667, 0.1865], ["Ga", 0.0, 0.5, 0.2298], ["Ga", 0.1667, 0.8333, 0.2298], ["Ga", 0.0, 0.0, 0.2298], ["Ga", 0.1667, 0.3333, 0.2298], ["Ga", 0.3333, 0.6667, 0.2298], ["Ga", 0.3333, 0.1667, 0.2298], ["Ga", 0.5, 0.5, 0.2298], ["Ga", 0.6667, 0.8333, 0.2298], ["Ga", 0.5, 0.0, 0.2298], ["Ga", 0.6667, 0.3333, 0.2298], ["Ga", 0.8333, 0.6667, 0.2298], ["Ga", 0.8333, 0.1667, 0.2298], ["N", 0.1667, 0.6667, 0.2439], ["N", 0.3333, 1.0, 0.2439], ["N", 0.1667, 0.1667, 0.2439], ["N", 0.3333, 0.5, 0.2439], ["N", 0.5, 0.8333, 0.2439], ["N", 0.5, 0.3333, 0.2439], ["N", 0.6667, 0.6667, 0.2439], ["N", 0.8333, 1.0, 0.2439], ["N", 0.6667, 0.1667, 0.2439], ["N", 0.8333, 0.5, 0.2439], ["N", 0.0, 0.8333, 0.2439], ["N", 1.0, 0.3333, 0.2439], ["H", 0.3333, 1.0, 0.2665], ["H", 0.1667, 0.1667, 0.2665], ["H", 0.3333, 0.5, 0.2665], ["H", 0.5, 0.8333, 0.2665], ["H", 0.6667, 0.6667, 0.2665], ["H", 0.6667, 0.1667, 0.2665], ["H", 0.8333, 0.5, 0.2665], ["H", 0.0, 0.8333, 0.2665], ["H", 1.0, 0.3333, 0.2665], ["O", 0.4375, 0.1125, 0.8019], ["O", 0.4134, 0.3936, 0.9587], ["O", 0.2949, 0.5642, 0.7179], ["O", 0.2454, 0.7738, 0.7092], ["Si", 0.7408, 0.4401, 0.8736], ["O", 0.1913, 0.7513, 0.8718], ["Si", 0.9399, 0.4343, 0.7262], ["Si", 0.8413, 0.7475, 0.6884], ["O", 0.4304, 0.7455, 0.8701], ["O", 0.6746, 0.6865, 0.9102], ["O", 0.7107, 0.1649, 0.9051], ["O", 0.5191, 0.0552, 0.6571], ["O", 0.9565, 0.7334, 0.9131], ["O", 0.366, 0.8878, 0.7672], ["Si", 0.9855, 0.0622, 0.8658], ["O", 0.1187, 0.124, 0.8889], ["Si", 0.0779, 0.1322, 0.6912], ["Si", 0.1679, 0.4694, 0.8204], ["O", 0.8021, 0.2882, 0.7125], ["O", 0.6075, 0.1784, 0.7581], ["O", 0.3948, 0.2212, 0.9103], ["O", 0.0172, 0.5615, 0.7046], ["O", 0.8084, 0.7355, 0.8068], ["Al", 0.9776, 0.3327, 0.9452], ["Si", 0.4517, 0.2757, 0.9445], ["O", 0.3382, 0.2722, 0.8317], ["O", 0.1715, 0.2989, 0.6857], ["Si", 0.6179, 0.7529, 0.935], ["Al", 0.4914, 0.4583, 0.7479], ["Si", 0.8425, 0.1615, 0.7226], ["O", 0.5806, 0.6183, 0.7672], ["O", 0.0027, 0.7926, 0.699], ["O", 0.0231, 0.3471, 0.7321], ["Si", 0.2322, 0.1676, 0.7487], ["O", 0.2602, 0.019, 0.8641], ["O", 0.951, 0.4721, 0.9564], ["Si", 0.6595, 0.8842, 0.6926], ["O", 0.2249, 0.5995, 0.9092], ["O", 0.6969, 0.0468, 0.703], ["Al", 0.3371, 0.9359, 0.7333], ["Si", 0.4286, 0.9601, 0.799], ["O", 0.8285, 0.1727, 0.9585], ["O", 0.8019, 0.1133, 0.7569], ["O", 0.5833, 0.7351, 0.8221], ["O", 0.1507, 0.3851, 0.9601], ["O", 0.0672, 0.4968, 0.7992], ["O", 0.5124, 0.0172, 0.9589], ["O", 0.2671, 0.3876, 0.9061], ["Al", 0.3355, 0.9597, 0.9413], ["O", 0.1768, 0.3441, 0.8042], ["O", 0.4543, 0.6446, 0.947], ["O", 0.4207, 0.046, 0.7046], ["O", 0.9387, 0.109, 0.7082], ["Si", 0.207, 0.8668, 0.8484], ["O", 0.3806, 0.882, 0.913], ["Al", 0.0458, 0.8541, 0.9432], ["O", 0.0582, 0.1003, 0.8332], ["Si", 0.7044, 0.1401, 0.7796], ["Si", 0.0891, 0.7167, 0.6867], ["O", 0.0201, 0.9807, 0.9597], ["O", 0.6455, 0.3333, 0.6675], ["O", 0.7651, 0.4657, 0.9083], ["Si", 0.3121, 0.748, 0.8923], ["O", 0.3434, 0.1566, 0.6599], ["O", 0.5014, 0.3451, 0.7725], ["O", 0.8257, 0.2324, 0.6571], ["Si", 0.2451, 0.0921, 0.8948], ["O", 0.0536, 0.8011, 0.8319], ["O", 0.5962, 0.0056, 0.7994], ["O", 0.3246, 0.875, 0.8254], ["O", 0.5863, 0.5011, 0.8167], ["O", 0.2907, 0.3373, 0.7434], ["O", 0.9826, 0.3389, 0.9062], ["O", 0.3406, 0.1037, 0.7495], ["O", 0.1861, 0.8342, 0.9621], ["O", 0.7119, 0.7868, 0.9647], ["O", 0.1165, 0.4283, 0.8538], ["O", 0.8157, 0.3504, 0.8635], ["Si", 0.4814, 0.4104, 0.8427], ["O", 0.5383, 0.5026, 0.6599], ["Al", 0.6813, 0.1882, 0.6787], ["O", 0.2288, 0.882, 0.6628], ["O", 0.3159, 0.6683, 0.663], ["Al", 0.8293, 0.7428, 0.8908], ["Al", 0.6631, 0.0564, 0.9355], ["O", 0.353, 0.1287, 0.9624], ["Si", 0.6092, 0.4509, 0.6839], ["O", 0.5794, 0.3708, 0.8631], ["Al", 0.3218, 0.4724, 0.9386], ["Si", 0.6377, 0.6511, 0.8009], ["Si", 0.3696, 0.0346, 0.6712], ["Al", 0.8835, 0.5698, 0.9349], ["O", 0.0326, 0.6468, 0.6539], ["O", 0.8355, 0.7698, 0.6535], ["O", 0.8664, 0.5379, 0.8117], ["Si", 0.1892, 0.211, 0.8138], ["O", 0.8177, 0.6143, 0.8606], ["O", 0.5037, 0.8019, 0.7071], ["O", 0.5222, 0.4052, 0.714], ["O", 0.892, 0.8971, 0.8713], ["O", 0.4403, 0.5189, 0.8578], ["O", 0.1455, 0.0884, 0.7194], ["Si", 0.4812, 0.1962, 0.7712], ["Al", 0.1938, 0.3893, 0.7187], ["Si", 0.3439, 0.6974, 0.6977], ["O", 0.8041, 0.2783, 0.799], ["O", 0.3187, 0.6094, 0.82], ["Si", 0.4462, 0.6579, 0.8434], ["O", 0.0383, 0.0389, 0.6626], ["O", 0.1741, 0.1319, 0.7822], ["Si", 0.9071, 0.4434, 0.7919], ["O", 0.1992, 0.9729, 0.9197], ["O", 0.8942, 0.4722, 0.757], ["O", 0.8926, 0.141, 0.8684], ["O", 0.7615, 0.8245, 0.7042], ["O", 0.6105, 0.3322, 0.9572], ["Al", 0.1607, 0.4389, 0.8903], ["O", 0.7599, 0.5807, 0.6945], ["Si", 0.8926, 0.6805, 0.8268], ["O", 0.9015, 0.6811, 0.9641], ["O", 0.6506, 0.8817, 0.6579], ["O", 0.6423, 0.9008, 0.9243], ["Si", 0.8435, 0.2422, 0.8841]]}, "definitions": "The barrier for holes is the channel's valence edge less the insulator's, and that for electrons is the insulator's conduction edge less the channel's. By our own rule, the glass's valence edge passes over one filled level for every 20 anions, which in oxides usually puts it 0.2 to 0.7 eV under the highest, and with nitrogen can put it further. Its conduction edge passes over up to as many empty levels that are spread over fewer than ten atoms.", "notes_on_the_results": {"known_limit": "Against 12 measured cases on GaN and SiC, ten of this method's conduction edges were within about 0.8 eV, as often high as low. MgO's was about 3 eV too low, and that of an oxide of Al and Ti 1.5 eV too high. So a change in the barrier for electrons between insulators was no better than predicting none. "}, "run_times": ["r²SCAN and HSE06 on the channel's crystal (4 atoms): 11 s on 16 vCPUs (Intel Xeon).", "melt, quench and vibrations of the glass with PET-MAD, 6 runs (114 atoms): 998 to 3,211 s each on 4 vCPUs (AMD EPYC, Intel Xeon).", "r²SCAN relaxation of the glass in the DFT code, 6 runs (114 atoms): 89 to 119 s each on 16 vCPUs (AMD EPYC).", "levels of the glass in the DFT code, once with HSE06 and twice with dielectric-dependent PBE0, 6 runs (114 atoms): 182 to 553 s each on 16 vCPUs (AMD EPYC).", "melt and quench of the insulator on the channel with PET-MAD, 10 runs (291 atoms): 747 to 2,075 s each on 16 vCPUs (AMD EPYC, Intel Xeon).", "r²SCAN relaxation of the stack in the DFT code, 10 runs (381 atoms): 231 to 730 s each on 16 vCPUs (AMD EPYC)."]}